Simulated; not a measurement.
{"formula": "CdSe", "space_group": "P6_3mc", "property": "point defect", "of": {"defect": "Y on Cd's site", "site": ["Cd", "2a", 0, 0, 0]}, "method": {"name": "r²SCAN+rVV10 supercell at one k-point, searched from several starting structures in PBEsol, corrected for its size, and set against HSE06's band edges", "program": "VASP 6.6.1, with our DFT code for the band edges and the permittivity, and pydefect 0.10.1 for the correction", "known_error": "Twenty donors' levels were 0.15 eV from measured ones on average, but the seven deeper than 0.1 eV were 0.4 off and the worst 1.4; formation energies were 0.5 eV off for Schottky and Frenkel pairs, nearly all in halides, and a like calculation of neutral oxygen vacancies was 0.8 eV off."}, "notes": ["Only the nearest neighbours are listed, so longer bonds may be left out.", "The remaining notes are on the crystal's structure and ground state.", "A crystal with this formula and space group has been made, but this one began from another, predicted structure, and needn't have the same arrangement of atoms."], "caution": "Some of these results are doubtful; see the notes after them.", "values": {"host_band_gap_eV": 1.55, "stable_charges": [1, 0], "transition_levels": [{"charges": "+1/0", "above_valence_band_eV": 1.54, "below_conduction_band_eV": 0.02, "kind": "shallow donor"}], "formation_energy_with_fermi_level_at_valence_band_top_eV": {"+1": -0.5, "0": 1.04}, "formation_energy_with_fermi_level_in_mid_gap_eV": 0.28, "growth_for_these_energies": {"favours_the_defect": "most", "chemical_potentials_from_elements_at_0_K_eV": {"Y": -3.3, "Cd": 0.0}, "in_equilibrium_with": ["elemental Cd", "solid Y₂Se₃ from the Materials Project"]}}, "structure": {"cell": {"a": 4.316, "c": 14.081}, "sites": [["Cd", "2a", 0, 0, 0], ["Cd", "2b", "1/3", "2/3", 0.2501], ["Se", "2a", 0, 0, 0.1877], ["Se", "2b", "1/3", "2/3", 0.4379]], "relaxed_in": "r²SCAN+rVV10", "starting_structure": "a calculated one from the Open Quantum Materials Database"}, "ground_state": {"method": "r²SCAN+rVV10", "program": "our DFT code", "energy_above_hull_meV_per_atom": 0, "magnetic_order": "none"}, "notes_on_the_results": {"notes": ["Charges from +1 to −1 were calculated, in a supercell of 56 atoms whose images lie 11.4 Å apart. There, at one mean-value k-point, away from Γ, VASP relaxed nine defect structures with PBEsol, and then, with r²SCAN+rVV10, the best at each charge that the defect held. A relaxation stops, often at its first step in the second functional, once it is predicted to gain under 4 meV more in the first or 8 meV in the second, and that gain is counted. One that runs out of steps may have up to 50 meV left. The size correction (after Kumagai and Oba) uses a static permittivity of 9.7 to 9.9 by axis. Of two sites it is on the one that is lowest at a charge of +1, by 0.01 eV in PBEsol. Its other charges were started only there, and on another site its levels may differ.", "Aligned by the mean electrostatic potential, HSE06's valence-band top lies 0.27 eV below r²SCAN+rVV10's, and its conduction-band bottom 0.24 eV above r²SCAN+rVV10's, whose gap is 1.04 eV with the supercell's settings. Unless it is said below, a deep level stays put while those edges move, so its depth changes by that edge's shift.", "The level (+1/0) is shallow: no deeper state of its electron was found by a search that began in PBEsol, and a hydrogen-like model with a calculated band mass of 0.11 free-electron masses binds it by roughly 0.016 eV.", "At a charge of +1, it has 4 Se at 2.72 Å, where Cd had 4 Se at 2.64 Å.", "At a charge of −1 the extra electrons spread widely from each of the search's usual starting structures that settled in PBEsol, whose conduction band lies too low. So three distorted starting structures were relaxed again at a k-point where that band lies 0.90 eV higher. The lowest structure that kept those electrons localised was relaxed in r²SCAN+rVV10 at the usual k-point, but gave no such state there. A DX centre isn't ruled out.", "These numbers aren't settled, and are only for information. With the Fermi level at the valence-band top, the formation energy came out at 4.83 eV at a charge of −1.", "With the Fermi level less than 0.50 eV above the valence-band top its energy is below zero, so it would form until it had pushed the Fermi level back.", "The remaining notes are on the crystal's structure and ground state.", "At its size, the gap in r²SCAN+rVV10 is typically 20 to 40% too narrow, by our tests, and can be under half the real one."]}, "run_times": {"this_property": ["Our DFT code, r²SCAN single point, 2 runs (8 atoms): 8 s (54 k-points) and 14 s (243 k-points) on 4 vCPUs (AMD EPYC).", "Our DFT code, r²SCAN single point with band energies, 3 runs (8 atoms): from 9 s (54 k-points, bands at 3 k-points) to 13 s (54 k-points, bands at 46 k-points) on 4 vCPUs (AMD EPYC), summing to 34 s.", "Our DFT code, HSE06 single point (8 atoms, 98 k-points): 45 s on 16 vCPUs (AMD EPYC).", "Our DFT code, r²SCAN DFPT Γ-point phonons, permittivity and Born charges with their ground state (8 atoms, 147 k-points, 400-point k-mesh for the density and further k-points of its own for the field's response): 86 s on 16 vCPUs (AMD EPYC).", "pydefect, finite-size charge corrections, 9 runs: 2 s each on 4 vCPUs, summing to 18 s.", "Its runs, timed or not, include those on the perfect crystal, and any on an element, but not those behind its hull of competing phases."]}}